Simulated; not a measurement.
{"formula": "Rb2Np2SnSe6", "space_group": "C2/m", "property": "electric field gradients and quadrupole couplings", "method": {"name": "r²SCAN+rVV10", "program": "dft", "known_error": "In our tests on 74 crystals, none a known magnet or with a U, 83 quadrupole couplings lay typically 10% from the measured ones, but small ones can be far off, and in four salts with nearly degenerate d orbitals Fe's Mössbauer splittings were mostly 1.6 to 3 times too large."}, "notes": ["The gradients are for atoms at rest. Vzz is the tensor's principal value of largest size. A coupling is the size of eQVzz/h, for the isotope's tabulated quadrupole moment Q (Stone, IAEA, INDC(NDS)-0833, 2021). A site's number counts its element's sites in the structure's order.", "Spin–orbit coupling is left out, which can move the gradients at and beside Np and Sn. In our tests it moved some heavy elements' by next to nothing, and Bi's in Bi₂Se₃ by over half.", "The gradients are those of the magnetic state, whose order, uneven filling of the orbitals or slight distortion can give a site a gradient or an asymmetry that the structure's symmetry forbids. Where it makes a site's atoms differ, the largest is given. An NQR line leaves out the hyperfine field of that order, which would split it.", "The remaining notes are on the crystal's structure and ground state.", "A partly filled 5f shell has several states in r²SCAN, and a calculation can end in one that is up to 0.1 eV per atom above the lowest, with another gap and another ranking of the magnetic orders.", "The ground state's moments on neptunium are the spins alone, without the orbital moments that spin–orbit coupling brings. The real moments on neptunium, and their order, may be quite different, or they may vanish.", "r²SCAN puts the filled 5f levels of neptunium too high and the empty ones too low, so the real gap may be much wider than r²SCAN's.", "r²SCAN+rVV10 can choose the wrong magnetic order, or give one to a crystal that really has none."], "caution": "The crystal's structure or ground state is in some doubt; see the notes after the results.", "values": {"sites": {"Rb": {"Vzz_1e21_V_per_m2": -3.89, "asymmetry": 0.41, "Vzz_axis": "at 48° to its shortest bond (to Se)", "isotope": "87Rb", "quadrupole_coupling_size_MHz": 12.6, "highest_NQR_line_MHz": 6.45}, "Np": {"Vzz_1e21_V_per_m2": null}, "Sn": {"Vzz_1e21_V_per_m2": -1.75, "asymmetry": 0.37}, "Se1": {"Vzz_1e21_V_per_m2": 7.63, "asymmetry": 0.21}, "Se2": {"Vzz_1e21_V_per_m2": 7.81, "asymmetry": 0.23}}}, "structure": {"cell": {"a": 7.322, "b": 12.73, "c": 8.253, "beta": 106.09}, "sites": [["Rb", "4g", 0, 0.1591, 0], ["Np", "4h", 0, 0.3339, 0.5], ["Sn", "2c", 0, 0, 0.5], ["Se", "4i", 0.2906, 0, 0.3045], ["Se", "8j", 0.2351, 0.1755, 0.6937]], "relaxed_in": "r²SCAN+rVV10", "starting_structure": "a calculated one from the Alexandria database"}, "ground_state": {"method": "r²SCAN+rVV10", "program": "dft", "energy_above_hull_meV_per_atom": 31, "magnetic_order": "antiferromagnetic"}, "notes_on_the_results": {"notes": ["In 10²¹ V/m², Vzz comes out as +11.5 (asymmetry 0.11) at Np. That isn't given as a value, since the f shell may be partly filled, and this calculation can't be relied on for which of its orbitals are filled.", "The remaining notes are on the crystal's structure and ground state.", "The ground state's band edges weren't searched for again with spin–orbit coupling, so its gap with that may be too wide."]}, "run_times": {"this_property": ["r²SCAN+rVV10 single point with electric field gradients (22 atoms, 72 k-points, spin-polarised): 19 min on 16 vCPUs (Intel Xeon)."]}}